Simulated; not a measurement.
{"formula": "Hf3Rh2IrGa3", "space_group": "P-62m", "property": "orbital make-up of the electronic states", "method": {"name": "r²SCAN, with Löwdin's projections of the states", "program": "our DFT code", "known_error": "In our tests on 61 crystals, our DFT code and VASP agreed within 0.05 eV on a centre and 1 point on a share nine times in ten, but another choice of orbitals often changes a share by 10 to 60% of itself, and typically moves a centre by 0.1 eV, or by 0.3 for an early metal's d and 0.7 for a metal's p."}, "notes": ["Our DFT code projects the states on free atoms' orbitals, made orthogonal by Löwdin's method, and our own script averages over energy, so counts and shares are approximate.", "A shell's centre is the mean energy of the middle 80% of its filled states, over all its element's atoms, and its marks are the means around their 10% and 90% points. Its count includes its share of the bonds, so a formally empty shell has one too.", "Energies are from the Fermi level, and states are counted down to −12 eV, or −17 for Hf 5d, Ga 4s and Ga 4p. A shell may have gaps between its marks, so its centre is a mean and needn't be a level. Weight in a distant band can pull a mark far out, and the centre too.", "Densities of states are of both spins, and are converged to about 5%, except beside narrow peaks and in dips. Those at the Fermi level are averaged over about 0.1 eV, so beside a steep edge they take in its tail.", "The rest of the states lies in shells that aren't named, such as most elements' outer s, or in no orbital, as between the atoms. Most metals' empty p shells aren't projected on, so their neighbours' counts and shares take in part of that weight.", "These states are calculated without spin–orbit coupling, which would split Hf 5d and Ir 5d."], "caution": "The crystal's structure or ground state is in some doubt; see the notes after the results.", "structure": {"cell": {"a": 7.302, "c": 3.23}, "sites": [["Hf", "3f", 0.3868, 0, 0], ["Rh", "2d", "1/3", "2/3", 0.5], ["Ir", "1a", 0, 0, 0], ["Ga", "3g", 0.7211, 0, 0.5]], "relaxed_in": "r²SCAN", "starting_structure": "a calculated one from the Open Quantum Materials Database"}, "values": {"filled_shells": {"Hf 5d": {"electrons_per_atom": 2.9, "centre_eV": -2.7, "lower_mark_eV": -6.1, "upper_mark_eV": -0.4}, "Rh 4d": {"electrons_per_atom": 8.2, "centre_eV": -3.06, "lower_mark_eV": -4.4, "upper_mark_eV": -1.6}, "Ir 5d": {"electrons_per_atom": 7.9, "centre_eV": -3.18, "lower_mark_eV": -5.3, "upper_mark_eV": -1.5}, "Ga 4s": {"electrons_per_atom": 1.1, "centre_eV": -7.12, "lower_mark_eV": -9.2, "upper_mark_eV": -2.6}, "Ga 4p": {"electrons_per_atom": 2.4, "centre_eV": -3.21, "lower_mark_eV": -6.6, "upper_mark_eV": -0.5}}, "states_at_the_fermi_level_per_eV_per_atom": 0.4, "mean_states_per_eV_per_atom_in_ranges_from_the_fermi_level": {"−1.5 to 0 eV": 0.56, "−0.3 to 0 eV": 0.61, "0 to 0.3 eV": 0.34, "0 to 1.5 eV": 0.4}, "shares_at_the_fermi_level_percent": {"Hf 5d": 39, "Ga 4p": 27, "Rh 4d": 16, "Ir 5d": 11, "Ga 4s": 1, "the rest": 7}, "states_at_the_fermi_level_per_eV_per_atom_of_its_element": {"Hf 5d": 0.46, "Rh 4d": 0.28, "Ir 5d": 0.39, "Ga 4s": 0.013, "Ga 4p": 0.32}}, "ground_state": {"method": "r²SCAN", "program": "our DFT code", "energy_above_hull_meV_per_atom": 33, "magnetic_order": "antiferromagnetic", "kind_of_order_is_decided_in_this_method": false}, "notes_on_the_results": {"notes": ["Within 1.5 eV of the Fermi level the density of states, per eV and atom and averaged over about 0.1 eV, is highest (0.79) at −0.75 eV. It stays above half of that from −1.23 to +0.03 eV. Within 1.5 eV of the Fermi level it is lowest (0.25) at +0.85 eV.", "The remaining notes are on the crystal's structure and ground state.", "The magnetic order is undecided, since the lowest states are too close to rank with confidence. DFT often gives a metal weak moments that the real one lacks, so this one's may not be real."]}, "run_times": {"this_property": ["Our DFT code, r²SCAN single point with density of states (18 atoms, 165 k-points, 1,080-point k-mesh for the density of states, spin-polarised): 4.0 min on 16 vCPUs (AMD EPYC)."]}}